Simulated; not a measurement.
{"formula": "Cu6SnWS8", "space_group": "F-43m", "property": "effective masses", "method": {"name": "r²SCAN without spin–orbit coupling or phonons, as the bare bands' conductivity masses, averaged over each edge's carriers at 300 K", "program": "The DFT code and BoltzTraP2 26.3.1"}, "notes": ["The distance to the next band is the least at one k-point, among the states within 0.1 eV of the edge.", "Spin–orbit coupling splits a degenerate valence top, and in our tests on nine cubic crystals made the holes' density-of-states mass 1.8 times lighter.", "The calculated cell is nearly 8 copies of a smaller one. That folds the bands, so the next band can be the same one, brought from another wavevector.", "The remaining notes are on the crystal's structure and ground state.", "r²SCAN puts Cu's and Ag's filled d levels too high, so such a compound's gap is typically 0.6 to 1.1 eV too narrow, and can close."], "caution": "Some of these results are doubtful; see the notes after them.", "structure": {"cell": {"a": 10.806}, "sites": [["Cu", "24f", 0.2515, 0, 0], ["Sn", "4c", 0.25, 0.25, 0.25], ["W", "4a", 0, 0, 0], ["S", "16e", 0.3803, 0.3803, 0.3803], ["S", "16e", 0.8795, 0.8795, 0.8795]], "relaxed_in": "r²SCAN", "starting_structure": "a calculated one from the Materials Cloud three-dimensional crystals database, as copied in the data set Massive Atomic Diversity"}, "values": {"electron_mass_mₑ": 0.25, "electron_density_of_states_mass_mₑ": 0.23, "effective_density_of_conduction_states_at_300_K_per_cm3": 2.7e+18, "distance_to_the_next_conduction_band_eV": 0.59, "hole_mass_mₑ": 1.1, "hole_density_of_states_mass_mₑ": 3.4, "effective_density_of_valence_states_at_300_K_per_cm3": 1.6e+20, "distance_to_the_next_valence_band_eV": 0.0}, "ground_state": {"method": "r²SCAN", "program": "dft", "energy_above_hull_meV_per_atom": 0, "magnetic_order": "none"}, "notes_on_the_results": {"notes": ["Three bands meet at the valence top.", "The gap of these bands, 0.77 eV, is well under HSE06's with spin–orbit coupling, 1.59, so a light band's mass is probably too light.", "The remaining notes are on the crystal's structure and ground state.", "Learned potentials relaxed some other structures of this formula and put them higher, and DFT didn't calculate them, so one may still be lower."], "on_the_method": {"known_error": "These bands' gap is far from HSE06's, which our tests don't cover, and a light band's mass can then be off by a factor of two or more."}}, "run_times": {"this_property": ["r²SCAN single point with band energies, 2 runs (16 atoms, 4×4×4 k-mesh): 11 s (bands at 1 k-point) and 20 s (bands at 16 k-points) on 4 vCPUs (AMD EPYC).", "r²SCAN single point with band energies, 5 runs (16 atoms, 4×4×4 k-mesh): from 8 s (bands at 45 k-points) to 65 s (bands at 320 k-points) on 16 vCPUs (AMD EPYC), summing to 2.7 min.", "BoltzTraP2, band interpolation and Boltzmann transport (16 atoms, 7 bands, 227 irreducible k-points): 10 s on 4 vCPUs (AMD EPYC).", "Together these used 46 vCPU-minutes."]}}